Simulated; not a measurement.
{"formula": "La2IrCu2", "space_group": "C2/m", "property": "Mössbauer parameters", "of": {"nucleus": "193Ir"}, "method": {"name": "r²SCAN", "program": "dft", "known_error": "These runs use's own PAW data, which differ from the ground state's."}, "notes": ["Spin–orbit coupling is left out, which can move the gradients at and beside Ir. In our tests it moved some heavy elements' by next to nothing, and Bi's in Bi₂Se₃ by over half."], "values": {"sites": {"Ir": {"isomer_shift_mm_per_s": 2.22, "quadrupole_splitting_mm_per_s": -5.26, "Vzz_1e21_V_per_m2": -31.2, "asymmetry": 0.77, "Vzz_axis": "towards a neighbouring Cu"}}}, "structure": {"cell": {"a": 10.829, "b": 4.092, "c": 11.612, "beta": 117.08}, "sites": [["La", "4i", 0.0663, 0, 0.363], ["La", "4i", 0.2071, 0, 0.1204], ["Ir", "4i", 0.2697, 0, 0.6928], ["Cu", "4i", 0.3804, 0, 0.418], ["Cu", "4i", 0.4925, 0, 0.1077]], "relaxed_in": "r²SCAN", "starting_structure": "a calculated one from the Alexandria database"}, "ground_state": {"method": "r²SCAN", "program": "dft", "energy_above_hull_meV_per_atom": 49, "magnetic_order": "none"}, "notes_on_the_results": {"notes": ["The parameters are for atoms at rest. Velocities are for the γ ray of 73 keV. The splitting has the sign of eQVzz, for the ground level's tabulated quadrupole moment Q of +751 mb (Stone, IAEA, INDC(NDS)-0833, 2021).", "By Löwdin's projections in the DFT code, Ir's d orbitals hold 8.22 electrons, and dxy + dx²−y² − (dxz + dyz)/2 − dz² is 0.00, with z along the axis of Vzz. These counts move charge from anions to cations, so they compare only between sites with like neighbours, and to about 0.03 electron. A positive imbalance makes Vzz more positive, but uneven p orbitals, which aren't counted, often outweigh it.", "The isomer shift is against Ir metal, from the density at the nucleus by a straight line that is fitted to the measured shifts of 7 sites. So few sites make the known error itself unsure, and five of them are complex ions, which we calculated in salts of our own choice."]}, "run_times": {"this_property": ["r²SCAN single point with electric field gradients (10 atoms, 1,920 k-points): 81 s on 16 vCPUs (Intel Xeon).", "r²SCAN single point with electric field gradients on a coarser k-mesh as a check (10 atoms, 960 k-points): 73 s on 16 vCPUs (Intel Xeon).", "r²SCAN single point (10 atoms, 450 k-points): 24 s on 16 vCPUs (AMD EPYC).", "Together these used 47 vCPU-minutes."]}}